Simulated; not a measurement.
{"formula": "MgZn2MnO4", "space_group": "I-42m", "property": "Bader charges", "method": {"name": "r²SCAN+U (U = 1.7 eV on Mn), with Bader's analysis of the density", "program": "our DFT code", "known_error": "In our tests on over 100 crystals, our DFT code's and VASP's mean charges of an element differed by 0.01 e in the median, and by about 0.3 e at most, in perchlorates, where our DFT code's match a calculation with all the electrons."}, "notes": ["A Bader charge is not an oxidation state: in a salt it's usually smaller, and in an alloy it also counts how the atoms share the space.", "Our own script averages the atoms' charges, and gives any maximum of the density on a bond between two like atoms of a non-metal or metalloid to those atoms.", "The remaining notes are on the crystal's structure and ground state.", "In our tests on oxides of divalent Mn or Ni, the gap in r²SCAN with a U was mostly too narrow, by up to 1.8 eV.", "r²SCAN+U can choose the wrong magnetic order, or give one to a crystal that really has none."], "structure": {"cell": {"a": 4.625, "c": 9.12}, "sites": [["Mg", "2a", 0, 0, 0], ["Zn", "4d", 0, 0.5, 0.25], ["Mn", "2b", 0, 0, 0.5], ["O", "8i", 0.2415, 0.2415, 0.1275]], "relaxed_in": "r²SCAN+U (U = 1.7 eV on Mn)", "starting_structure": "a calculated one from the Alexandria database"}, "values": {"mean_charges_e": {"Mg": 1.73, "Zn": 1.26, "Mn": 1.43, "O": -1.42}, "mean_basin_volumes_Å3": {"Mg": 5.0, "Zn": 10.8, "Mn": 11.9, "O": 14.8}}, "ground_state": {"method": "r²SCAN+U", "program": "our DFT code", "energy_above_hull_meV_per_atom": 50, "magnetic_order": "antiferromagnetic"}, "run_times": {"this_property": ["Our DFT code, r²SCAN+U single point with Bader charges (16 atoms, 216 k-points, spin-polarised): 32 s on 16 vCPUs (AMD EPYC)."]}}